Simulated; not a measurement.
{"formula": "ErAu2", "space_group": "I4/mmm", "property": "relaxed structure and ground state", "method": {"name": "PBE0", "program": "our DFT code", "in_general": "The crystal is relaxed with density functional theory in our DFT code, a plane-wave PAW code, using PBE0, a hybrid functional with a quarter of exact exchange, with spin. DFT starts from a learned potential's guess (PET-MAD or PET-OMat) where that lies near the starting structure, and from the starting structure too where the guess goes far. A few collinear magnetic orders are tried wherever a moment survives, and the relaxation keeps the starting symmetry unless such an order lowers it. All this is at 0 K, for perfectly ordered crystals, without zero-point energy, spin–orbit coupling, a Hubbard U or long-range dispersion forces. Here r²SCAN relaxes each crystal first and searches its magnetic orders. PBE0 then relaxes it again on a coarser k-mesh, and its energy is corrected to the usual mesh by the change that r²SCAN shows between the two. In HSE06, where we tested it, that leaves an error of about 2 meV per atom in an insulator, and up to 20 in a metal. Where both functionals give a crystal no moments and a gap of over 0.15 eV, and r²SCAN shows that the coarser mesh displaces its structure, that is corrected in the same way.", "caveats": ["Holding 4f in the core can leave false steps in formation energy against La and Lu, which keep it in the valence. We haven't measured them in PBE0. A frozen 4f shell overstates the lanthanides' contraction. In our r²SCAN tests against measured cells, insulators' volumes were typically 2% too large with Pr or Nd and 1 to 2% too small with Dy to Tm, against 0.5% too large with Y, La or Lu.", "Our PAW files hold the 4f electrons of Er in the core, as those of a trivalent ion, so its 4f moments and levels are left out unless a method treats that shell by name."]}, "notes": ["Er is calculated as trivalent, with its 4f electrons held in the core, so their moment and levels are left out. Its PAW file is pslibrary's, regenerated by Quantum ESPRESSO 7.5's atomic code with an added f projector that was set by agreement with VASP.", "Holding 4f in the core can leave false steps in formation energy against La and Lu, which keep it in the valence. We haven't measured them in PBE0. A frozen 4f shell overstates the lanthanides' contraction. In our r²SCAN tests against measured cells, insulators' volumes were typically 2% too large with Pr or Nd and 1 to 2% too small with Dy to Tm, against 0.5% too large with Y, La or Lu.", "PBE0 began from r²SCAN's result, and ran on a coarser k-mesh. Its energy is corrected to the usual mesh by the change that r²SCAN shows between the two, which in a metal leaves it uncertain by 5 to 20 meV per atom."], "values": {"volume_Å3_per_atom": 20.32, "density_g_per_cm3": 15.29, "band_gap_eV": 0.0, "magnetic_order_without_4f_moments": "none"}, "structure": {"cell": {"a": 3.687, "c": 8.968}, "sites": [["Er", "2a", 0, 0, 0], ["Au", "4e", 0, 0, 0.3351]], "relaxed_in": "PBE0", "starting_structure": "a measured one from the Crystallography Open Database", "before_relaxation": {"space_group": "I4/mmm", "cell": {"a": 3.662, "c": 8.92}, "sites": [["Er", "2a", 0, 0, 0], ["Au", "4e", 0, 0, 0.333]]}}, "measured": ["Measured at an unlisted temperature: a = 3.662 Å and c = 8.920 Å (Atoji, The Journal of Chemical Physics, 1972; COD 1510393). The relaxed volume is 1.9% larger. In the measured cell, the relaxed fractional coordinates put every atom within 0.02 Å of its measured place."], "notes_on_the_results": {"notes": ["Relaxed ErAu₂: space group I4/mmm, 3 atoms in the primitive cell, 20.32 Å³ per atom, 15.29 g/cm³", "Neighbours: Er has 10 Au at 3.00 Å. Au has 5 Au (1 at 2.96 and 4 at 3.02 Å) and 5 Er at 3.00 Å. The shortest Er–Er distance is 3.69 Å.", "Formation energy: −0.926 eV per atom, from hcp Er (space group P6_3/mmc) and fcc Au (space group Fm-3m).", "Magnetism: no moments. Er's 4f moment is left out, since its 4f electrons are held in the core. No lower state with moments came from a search in r²SCAN.", "r²SCAN had relaxed the crystal to 20.22 Å³ per atom.", "Band gap (PBE0): none, so it is a metal."]}, "run_times": {"this_calculation": ["Our DFT code, r²SCAN single point, 6 runs (3 atoms): from 5 s (147 k-points, spin-polarised) to 12 s (3,888 k-points) on 4 vCPUs (Intel Xeon), summing to 39 s.", "Our DFT code, r²SCAN relaxation (3 atoms, 600 k-points, 7 steps): 9 s on 4 vCPUs (Intel Xeon).", "Our DFT code, r²SCAN relaxation (3 atoms, 3,888 k-points, 6 steps): 13 s on 16 vCPUs (Intel Xeon).", "Our DFT code, PBE0 relaxation (3 atoms, 432 k-points, 4 steps): 2.7 min on 16 vCPUs (AMD EPYC).", "Together these used 50 vCPU-minutes."]}}